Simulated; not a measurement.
{"formula": "Sr2FeO4", "space_group": "I4/mmm", "property": "pair of antisites", "of": {"defect": "Fe and Sr on each other's sites", "charge": 0}, "method": {"name": "r²SCAN+U (U = 2.5 eV on Fe) supercell, relaxed in a fixed cell", "program": "dft", "known_error": "It wasn't checked against measurement; in our tests larger cells changed it by up to 0.52 eV, and may change it by more where the two atoms aren't neighbours or leave their sites."}, "notes": ["Two nearby atoms of unlike elements, from among Fe and Sr, were exchanged in a ferromagnetic supercell of 63 atoms that repeats every 10.3 Å, and all atoms were relaxed in the fixed cell.", "The remaining notes are on the crystal's structure and ground state.", "r²SCAN+U can choose the wrong magnetic order, or give one to a crystal that really has none."], "caution": "Some of these results are doubtful; see the notes after them.", "structure": {"cell": {"a": 3.855, "c": 12.431}, "sites": [["Sr", "4e", 0, 0, 0.3571], ["Fe", "2a", 0, 0, 0], ["O", "4c", 0, 0.5, 0], ["O", "4e", 0, 0, 0.1569]], "relaxed_in": "r²SCAN+U (U = 2.5 eV on Fe)", "starting_structure": "a calculated one from the Materials Project"}, "values": {"energy_to_exchange_two_nearby_atoms_eV": 5.8}, "ground_state": {"method": "r²SCAN+U", "program": "dft", "energy_above_hull_meV_per_atom": 0, "magnetic_order": "ferromagnetic", "kind_of_order_is_decided_in_this_method": false}, "notes_on_the_results": {"notes": ["The pair is Fe–Sr (3.25 Å), whose exchange takes 5.80 eV.", "The mean distance to the atoms that were nearest to each site goes from 1.94 to 2.27 Å with Sr on Fe's site (6 O, which end at 2.21 to 2.38 Å) and from 2.66 to 2.62 Å with Fe on Sr's site (9 O, which end at 1.84 to 4.00 Å). Those atoms are each site's nearest before the swap, and needn't be so afterwards. The distances that shorten by 0.4 Å or more, to under 3.6 Å, are 1 Fe–O from 2.49 to 1.84 Å, 2 Fe–O from 2.62 to 2.02 Å, 1 Fe–Fe from 3.25 to 2.75 Å, 1 Fe–Sr from 3.86 to 3.40 Å, 1 Fe–O from 2.73 to 2.09 Å, 1 Fe–O from 2.62 to 2.20 Å and 7 more, which may include new bonds. In all, 1 Fe and 3 O move by 0.7 to 0.9 Å.", "The exchanged atoms' moments: Fe −3.7 μB, against +3.5 on its own site. Each is counted in a sphere whose size follows the atom's shortest bond, so part of a change can come from that. It changes the crystal's net moment by −10.00 μB.", "With a U, electrons can settle in several states. Those beside the swap weren't fully searched, and no start moved an electron between atoms, so a lower state may have been missed.", "One Sr lies 5.5 Å away, about as far as the supercell reaches, yet its bond to one O, which is 4.7 Å from the defect, goes from 2.62 to 2.79 Å. So the distortion may be that of the defect and its copies together, and a lone one's may differ. A learned potential (PET-OMat) gave DFT its first guess. It also pushed the atoms around this pair to look for other minima, and the lowest that it reached in that way led DFT to the form that counts. Also relaxed: the same pair from its first guess, 0.12 eV higher.", "The remaining notes are on the crystal's structure and ground state.", "The magnetic order is undecided, since the lowest states are too close to rank with confidence.", "The Fe ions lie on a symmetry axis and, by a rough count from the net moment, may have their d level partly filled, and no run started from a Jahn–Teller distortion that alternates from ion to ion. So r²SCAN+U could have missed a gap that needs such a distortion, or an order of the orbitals or charges.", "The crystal comes out as a metal with its U, which suits insulators: a U favours moments, and an order of charges or orbitals that would open a gap can be missed."]}, "run_times": {"this_property": ["The learned potential PET-OMat, relaxations of a supercell with an antisite pair (63 atoms, 1 defect position): 47 s on 16 vCPUs (Intel Xeon).", "r²SCAN+U relaxation in a fixed cell, 5 runs (63 atoms, 3×3×3 k-mesh, spin-polarised): from 2.0 min (5 steps) to 3.1 min (7 steps) on 16 vCPUs (AMD EPYC), summing to 13 min.", "r²SCAN+U single point, 5 runs (spin-polarised): from 12 s (7 atoms, 1,728 k-points) to 13 min (63 atoms, 192 k-points) on 16 vCPUs (AMD EPYC), summing to 23 min.", "r²SCAN+U single point (7 atoms, 243 k-points, spin-polarised): 9 s on 4 vCPUs (AMD EPYC).", "Together these used 9.8 vCPU-hours.", "Its runs, timed or not, include those on the perfect crystal."]}}